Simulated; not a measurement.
{"formula": "Ba3IrN3", "space_group": "P6_3/m", "property": "a calculation that gave no result", "of": {"calculation": "the spins' linear response", "settings": {"transition": "Néel", "functional": "r2SCAN"}}, "method": {"name": "the spins' linear response, for the crystal as relaxed in r²SCAN", "program": "dft"}, "notes": ["The remaining notes are on the crystal's structure and ground state.", "r²SCAN can give a metal moments that are too large, or that the real one lacks, and can choose the wrong order."], "structure": {"cell": {"a": 8.127, "c": 5.585}, "sites": [["Ba", "6h", 0.3634, 0.1007, 0.25], ["Ir", "2c", "1/3", "2/3", 0.25], ["N", "6h", 0.1134, 0.6849, 0.25]], "relaxed_in": "r²SCAN", "starting_structure": "a calculated one from the Materials Project"}, "ground_state": {"method": "r²SCAN", "program": "dft", "energy_above_hull_meV_per_atom": 52, "magnetic_order": "antiferromagnetic"}, "notes_on_the_results": {"notes": ["The calculation in r²SCAN gave no ordering temperature. The response couldn't be completed, as happens where a moment dies on the finer mesh or the state is unstable, so there are no values."]}, "run_times": {"this_calculation": ["r²SCAN single point (14 atoms, 80 k-points, spin-polarised, light settings): 20 s on 4 vCPUs (AMD EPYC).", "r²SCAN single point with exchange couplings, stopped by an error (14 atoms, 324 k-points, spin-polarised): 4.2 min on 16 vCPUs (AMD EPYC).", "Together these used 69 vCPU-minutes."]}}